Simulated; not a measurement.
{"formula": "Mn2CoGaN", "space_group": "C2/m", "property": "magnetic ground state among collinear orders", "method": {"name": "r²SCAN", "program": "dft", "known_error": "On metals of V to Ni other than oxides and halides in our tests, it told rightly whether a magnet has a net moment or is an antiferromagnet in 82 of 96, made strong magnets' net moments 14% too large on average, and gave moments to 13 of 22 that have no magnetic order. Its competing phases and elements may have used any of our builds. Put on one zero, their energies agreed within 0.13 meV per atom in nine of ten, but about one magnetic run in fifty ended in another state."}, "notes": ["The moments are spins alone, and a site's is that within a sphere whose radius is about 0.4 of its atom's shortest bond.", "Plain r²SCAN's moments in the antiferromagnetic metals that we tested were about right where the measured ones are large, but 1 to 2 μB too high where those are about 2 μB or less. Plain r²SCAN also gives moments, small or large, to many metals that have no magnetic order."], "caution": "Some of these results are doubtful; see the notes after them.", "values": {"magnetic_order": "antiferromagnetic", "kind_of_order_is_decided_in_this_method": true, "net_moment_μB_per_formula_unit": 0.0, "site_moments_μB": {"Mn": [2.93, -2.93], "Co": [1.26, -1.26], "Ga": [0.03, -0.03]}, "list_of_orders": [{"order": "spins opposed in half of the Co–Mn pairs at 2.72 Å, all of the Mn–Mn pairs at 2.77 Å, none at 3.78 Å, none of the Co–Co pairs at 3.78 Å and none of the bridged Mn–Mn pairs at 3.92 Å", "energy_meV_per_magnetic_atom": -7.2}, {"order": "parallel spins", "energy_meV_per_magnetic_atom": 0}, {"order": "spins opposed in 1/4 of the Co–Mn pairs at 2.72 Å, 1/4 of the Mn–Mn pairs at 2.77 Å, half at 3.78 Å, half of the Co–Co pairs at 3.78 Å and half of the bridged Mn–Mn pairs at 3.92 Å (1.0 μB on Co)", "energy_meV_per_magnetic_atom": 1.2}, {"order": "the ground state's order (spins opposed in half of the Co–Mn pairs at 2.72 Å, half of the Mn–Mn pairs at 2.77 Å, all at 3.78 Å, all of the Co–Co pairs at 3.78 Å and all of the bridged Mn–Mn pairs at 3.92 Å)", "energy_meV_per_magnetic_atom": 1.7}, {"order": "Co opposed to Mn (spins opposed in all of the Co–Mn pairs at 2.72 Å, none of the Mn–Mn pairs at 2.77 Å, none at 3.78 Å, none of the Co–Co pairs at 3.78 Å and none of the bridged Mn–Mn pairs at 3.92 Å)", "energy_meV_per_magnetic_atom": 53}]}, "structure": {"cell": {"a": 5.546, "b": 5.507, "c": 3.864, "beta": 93.53}, "sites": [["Mn", "4e", 0.25, 0.25, 0], ["Co", "2c", 0, 0, 0.5], ["Ga", "2d", 0, 0.5, 0.5], ["N", "2a", 0, 0, 0]], "relaxed_in": "r²SCAN", "starting_structure": "a calculated one from the Alexandria database"}, "ground_state": {"method": "r²SCAN", "program": "dft", "energy_above_hull_meV_per_atom": 131}, "notes_on_the_results": {"notes": ["By their coarse meshes of k-points, the list's energies can be several meV off.", "The crystal's relaxation began in space group P4/mmm with 5 atoms in the primitive cell, and didn't keep that symmetry.", "Spins are parallel out to 2.75 Å, and opposed in all of the Mn–Mn pairs at 2.77 Å and in all of the Co–Mn pairs at 2.81 Å. The pairs that N bridges at over 140° are Co–N–Co at 3.86 Å (180°), all opposed; and Mn–N–Mn at 3.91 Å (180°), all opposed.", "This is the lowest state found from ten collinear starts. The list's distances and energies, per Mn or Co atom, are from rougher runs with fewer k-points, on the structure relaxed from parallel spins. With the two compared states relaxed and with the full k-points, this state lies 16.7 meV per Mn or Co atom below parallel spins. The order that is lowest in the list ends 7.2 meV per Mn or Co atom above this one. The list leaves out further states, from +12.2 up.", "By our own fit to the orders' energies, the couplings compete. So a non-collinear order, which this search leaves out, may be lower.", "This order ends lower than in the list, after a relaxation that strains the crystal by up to 4.2%."]}}